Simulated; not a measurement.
{"formula": "AgAlSiSe4", "space_group": "I-4", "property": "point defect", "of": {"defect": "Ag vacancy"}, "method": {"name": "HSE06 supercell at one k-point, with the atoms held where r²SCAN+rVV10 left them after a search in PBEsol, and corrected for its size", "program": "VASP 6.6.1, with our DFT code for the band gap and the permittivities, and pydefect 0.10.1 for the correction", "known_error": "This sort of defect wasn't checked systematically, but donors' levels deeper than 0.1 eV were 0.3 eV from measured ones on average, and anion vacancies' 0.5 eV; it binds localised holes less deeply than our study in r²SCAN, by up to 2 eV in the widest gaps."}, "notes": ["Charges from +1 to −1 were calculated, in a supercell of 56 atoms whose images lie 11.5 Å apart. There, at one mean-value k-point, away from Γ, VASP relaxed six defect structures with PBEsol, and then, with r²SCAN+rVV10, the best at each charge that the defect held. A relaxation stops, often at its first step in the second functional, once it is predicted to gain under 4 meV more in the first or 8 meV in the second, and that gain is counted. One that runs out of steps may have up to 50 meV left. The size correction (after Kumagai and Oba) uses a static permittivity of 8.5 to 8.7 by axis.", "The remaining notes are on the crystal's structure and ground state.", "r²SCAN+rVV10 puts Cu's and Ag's filled d levels too high, so such a compound's gap is typically 0.6 to 1.1 eV too narrow, and can close."], "caution": "Some of these results are doubtful; see the notes after them.", "structure": {"cell": {"a": 5.766, "c": 10.184}, "sites": [["Ag", "2a", 0, 0, 0], ["Al", "2c", 0, 0.5, 0.25], ["Si", "2b", 0, 0, 0.5], ["Se", "8g", 0.2166, 0.2304, 0.6354]], "relaxed_in": "r²SCAN+rVV10", "starting_structure": "a guess, made by putting other elements into a structure that a learned potential had relaxed, and scaling its cell"}, "values": {"host_band_gap_eV": 2.94, "stable_charges": [0, -1], "further_charges_may_be_stable": true, "transition_levels": [{"charges": "0/-1", "above_valence_band_eV": null, "below_conduction_band_eV": null}]}, "ground_state": {"method": "r²SCAN+rVV10", "program": "our DFT code", "energy_above_hull_meV_per_atom": 0, "magnetic_order": "none"}, "notes_on_the_results": {"notes": ["VASP then ran HSE06 on two of the defect's structures and on the perfect cell, with the atoms held. Those are the states that were stable in r²SCAN or might become so, and the hybrid hasn't tested any other charge. The valence-band top is the perfect cell's highest level, moved by r²SCAN's step from its k-point to the true top, and the gap of 2.9 eV is HSE06's by our DFT code.", "A carrier is widely spread in the hybrid. In so small a cell its exchange with itself and the size correction then make its level too deep, so that isn't settled. In our tests such acceptors came out 0.15 to 0.35 eV deeper than measured.", "As the Fermi level rises through the gap, the defect's charge goes from 0 to −1. (0/−1) isn't settled, and came out 0.05 eV above the valence-band top and 2.89 eV below the conduction-band bottom. No positive state was found to be stable in the gap (but no starting structure put a second hole into the first one's distortion).", "Counting from the valence-band top, the study from r²SCAN+rVV10's energies, in the same gap, has (0/−1) at 0.14 eV. That study's energy at a charge of 0 isn't plain r²SCAN's, whose self-interaction tends to spread a carrier. The trapped hole's energy is taken from its orbital, as calculated in the same structure without that carrier.", "At a charge of −1, its 4 nearest Se (at first 2.64 Å away) move about 0.2 Å inwards. At a charge of 0, with one unpaired electron and 70% of the atoms' spin on two Se, its 4 nearest Se (at first 2.64 Å away) move by 0.1 to 0.5 Å inwards.", "At a charge of 0 a carrier has a wide orbital, which in so small a cell gains up to 0.10 eV too much by exchange with itself, so it may be bound that much less.", "HSE06 often makes so wide a gap too narrow, by a few tenths of an eV or, in the widest, by over 2 eV, so levels may lie further from one edge or both than is given, and one just inside the true gap may be missed."]}, "run_times": {"this_property": ["Our DFT code, r²SCAN single point, 2 runs (7 atoms): 13 s (245 k-points) and 14 s (4×4×4 k-mesh) on 4 vCPUs (AMD EPYC).", "Our DFT code, r²SCAN single point with band energies, 2 runs (7 atoms, 4×4×4 k-mesh): 12 s (bands at 19 k-points) and 20 s (bands at 63 k-points) on 4 vCPUs (AMD EPYC).", "Our DFT code, HSE06 single point with band energies (7 atoms, 4×4×4 k-mesh, bands at 4 k-points): 25 s on 16 vCPUs (AMD EPYC).", "Our DFT code, r²SCAN single point with band energies (7 atoms, 5×5×5 k-mesh, bands at 4 k-points): 6 s on 4 vCPUs (AMD EPYC).", "Our DFT code, r²SCAN DFPT Γ-point phonons, permittivity and Born charges with their ground state (7 atoms, 5×5×5 k-mesh, further k-points of its own for the field's response): 29 s on 16 vCPUs (Intel Xeon).", "pydefect, finite-size charge corrections, 10 runs: 2 to 3 s each on 4 vCPUs, summing to 21 s.", "Its runs, timed or not, include those on the perfect crystal, and the semilocal search for the defect's structures."]}}